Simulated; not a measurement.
{"material": "PdSn with Bi on 1 of 12 Sn sites", "family": "alloyed compounds of solder joints and wire bonds", "design": {"compound": "PdSn", "pad_additive": "none", "pad_percent": 20, "solder_additive": "Bi", "solder_percent": 10}, "formula": "Pd12Sn11Bi", "started_from": "a measured structure of the plain compound (Wyckoff, Crystal Structures, volume 1, 1963; Crystallography Open Database 9008938)", "space_group_of_that_start": "Pnma", "method": "r²SCAN, at 0 K, with the cell and atoms relaxed and without spin–orbit coupling", "check_against_measurements": {"summary": "For plain compounds the change of volume passed its check against diffraction, where differences between two missed by 1.6 percentage points (root mean square, 106 crystals), or 2.1 for those of Fe and Co (19). So did an additive's effect on it in alloys without Fe or Co, missing by 0.8 in 10 series. The heat was compared with calorimetry on 52 crystals, and on 11 additions, whose effects it missed by 3.7 kJ for each mole of atoms, against a bar of 2.5, and the energy above rivals is unchecked.", "properties": {"change of volume": {"bar": "missed, with an error in an additive's effect of 1.01 percentage points in alloys with Fe or Co, the only ones that missed, against a bar of 1 and 1.7 for predicting no change", "least_change_taken_as_resolved": "2.2 percentage points"}, "heat of reaction": {"bar": "missed, with an error in a change of 11 kJ for each mole of atoms, against a bar of 8 and 27 for predicting no change", "least_change_taken_as_resolved": "11.1 kJ/mol of atoms"}}}, "warnings": "The compound is in the lowest of the ordered structures that were tried, which isn't always the one that is known, and it may form only when hot or under pressure. Most measured compounds of Cu, Ni, Fe and Co give out more heat than is calculated, so a positive heat needn't mean that one doesn't form. The rivals are the elements and a list of binary compounds, calculated in the same way, with no solid solutions or ternary compounds. Phonons aren't tested.", "volume_change_on_forming_from_the_solid_elements_percent": -8.87, "heat_of_formation_kJ_per_mole_of_atoms": -52.32, "energy_above_its_rivals_kJ_per_mole_of_atoms": 0.99, "rivals_lowest_mixture_by_shares_of_the_atoms": {"PdBi": 0.083, "PdSn": 0.917}, "largest_move_of_an_atom_on_relaxing_angstrom": 0.14, "largest_strain_of_the_cells_shape_percent": 1.8, "passes_the_test_of_stability": true, "test_of_stability": "On relaxing, no atom moves by over 0.6 Å and the cell's shape strains by at most 12%. The crystal also lies at most 5 kJ for each mole of atoms above its rivals, or, if the compound without additives already lies above its own rivals, at most 5 kJ more than that.", "volume_cubic_angstrom_per_atom": 19.712, "density_g_per_cm3": 9.799, "structure_before_relaxing": {"cell_angstrom": [[7.3819, 0.0, 0.0], [2.1037, 7.247, 0.0], [3.1745, 2.6505, 8.8773]], "symbols": ["Pd", "Pd", "Pd", "Pd", "Sn", "Sn", "Bi", "Sn", "Pd", "Pd", "Pd", "Pd", "Sn", "Sn", "Sn", "Sn", "Pd", "Pd", "Pd", "Pd", "Sn", "Sn", "Sn", "Sn"], "fractional_positions": [[0.85133, 0.04033, 0.14167], [0.81533, 0.62633, 0.19167], [0.194, 0.369, 0.313], [0.47267, 0.29767, 0.02033], [0.59867, 0.37067, 0.21933], [0.068, 0.296, 0.114], [0.508, 0.916, 0.174], [0.15867, 0.75067, 0.15933], [0.518, 0.707, 0.475], [0.482, 0.293, 0.525], [0.86067, 0.03567, 0.64633], [0.13933, 0.96433, 0.35367], [0.26533, 0.03733, 0.55267], [0.73467, 0.96267, 0.44733], [0.17467, 0.58267, 0.50733], [0.82533, 0.41733, 0.49267], [0.18467, 0.37367, 0.80833], [0.14867, 0.95967, 0.85833], [0.52733, 0.70233, 0.97967], [0.806, 0.631, 0.687], [0.932, 0.704, 0.886], [0.40133, 0.62933, 0.78067], [0.84133, 0.24933, 0.84067], [0.492, 0.084, 0.826]]}, "structure_after_relaxing": {"cell_angstrom": [[7.2933, 0.0383, -0.0742], [2.1159, 7.3129, 0.006], [3.0608, 2.7205, 8.8627]], "symbols": ["Pd", "Pd", "Pd", "Pd", "Sn", "Sn", "Bi", "Sn", "Pd", "Pd", "Pd", "Pd", "Sn", "Sn", "Sn", "Sn", "Pd", "Pd", "Pd", "Pd", "Sn", "Sn", "Sn", "Sn"], "fractional_positions": [[0.85567, 0.05403, 0.14299], [0.82768, 0.60866, 0.18998], [0.19263, 0.37652, 0.31834], [0.47693, 0.30146, 0.00959], [0.59141, 0.37558, 0.21465], [0.08176, 0.29164, 0.11741], [0.51675, 0.91365, 0.17882], [0.15148, 0.75204, 0.15401], [0.51187, 0.70895, 0.48465], [0.48564, 0.28612, 0.52058], [0.85664, 0.04038, 0.65179], [0.1306, 0.95593, 0.35491], [0.25462, 0.04302, 0.54929], [0.73809, 0.95814, 0.45142], [0.17973, 0.57916, 0.51279], [0.81853, 0.41692, 0.49091], [0.17921, 0.38132, 0.81191], [0.1536, 0.95241, 0.85495], [0.52497, 0.70873, 0.97963], [0.80783, 0.62496, 0.68315], [0.92417, 0.70796, 0.88314], [0.40616, 0.62674, 0.78353], [0.84958, 0.24721, 0.84337], [0.48445, 0.08845, 0.8182]]}, "additives_sites": "One ordered arrangement, the lowest that the learned potential PET-MAD found on relaxing candidates. It also gave the starting volume.", "unused_percentage": "Where the design's additive is \"none\", nothing is added, and the percentage beside it has no effect.", "run_times": ["search of arrangements with the learned potential PET-MAD (24 atoms): 15 s on 16 vCPUs (Intel Xeon).", "r²SCAN relaxation of the cell (24 atoms): 353 s on 16 vCPUs (AMD EPYC).", "r²SCAN relaxation of the cell (24 atoms): 542 s on 60 vCPUs (AMD EPYC).", "r²SCAN bands in the DFT code (24 atoms): 217 s on 60 vCPUs (AMD EPYC)."]}